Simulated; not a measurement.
{"material": "amorphous Hf₅₀Al₂₆Zr₁₅La₉ oxynitride with 31% N", "family": "amorphous high-κ oxides", "design": {"base": "Hf", "second": "La", "second_percent": 9, "third": "Zr", "third_percent": 15, "fourth": "Al", "fourth_percent": 26, "nitrogen": 31}, "nominal_atomic_percent": {"Al": 10.08, "Hf": 19.38, "La": 3.49, "N": 18.98, "O": 42.26, "Zr": 5.81}, "method": "One cell of this glass, which learned potentials quenched from the melt and DFT then relaxed. One cell's values scatter about the glass's. Springs kept the hot anions from pairing. So fast a quench leaves more disorder than a real glass has, and the composition may really crystallise or unmix. VASP then calculated the cells in r²SCAN+rVV10 at one k-point, without spin. A learned potential proposes how the ions follow a strain or a field, and directions in which it slides are pinned. That can leave one cell's modulus a fifth too high. The moduli are Voigt's averages, an upper bound. Neighbours are counted within 1.32 times the cation's usual distance to its three nearest anions, and their means are over the cations. The mean bond length averages each kind of bond's median. The formation energy is from the elements' crystals and molecules, with no correction. The electrons' responses are plain r²SCAN's. The spectrum is of independent electrons on a finer mesh, with the empty bands raised by HSE06's shift. Tauc's line is fitted where α is 30,000 to 200,000 per cm, and no gap is given where it ends well below the cells' lowest transitions. The index is at 633 nm, from ε∞ in a finite field, with that spectrum's dispersion.", "check_against_measurements": {"summary": "Against measurements on dense films and bulk glasses of oxides and oxynitrides, this method's mean error, and its root-mean-square error in a change, were: density 1% low and 5% (45 cases); Young's modulus 18% low and 21% (29 cases); index 1% high and 3% (34 cases); dielectric constant κ 3% low and 37% (76 cases); Tauc gap 13% low and 23% (31 cases, and 1 with no value). Over amorphous materials of all sorts, they were 1% high and 2% for 50 bond lengths, and 1% high and 13% for 53 coordination numbers. No formation energy or thermal conductivity was compared.", "properties": {"density": {"bar": "met", "least_change_taken_as_resolved": "12%"}, "Young's modulus": {"bar": "missed, with an error in a change of 21% (23% among films), against a bar of 11% and 64% for predicting no change", "least_change_taken_as_resolved": "26%"}, "refractive index": {"bar": "missed, with an error in a change of 4.1% among films, against a bar of 3.5% and 19% for predicting no change", "least_change_taken_as_resolved": "7%"}, "dielectric constant κ": {"bar": "missed, with an error in a change of 37% (45% among films), against a bar of 15% and 90% for predicting no change", "least_change_taken_as_resolved": "57%"}, "Tauc gap": {"bar": "missed, with an error in a change of 23%, against a bar of 9% and 39% for predicting no change", "least_change_taken_as_resolved": "26%"}, "mean bond length": {"bar": "missed, with an error in a change of 2.7% among films, against a bar of 2% and 22% for predicting no change", "least_change_taken_as_resolved": "4%"}, "mean coordination number": {"bar": "missed, with an error in a change of 13% (15% among films), against a bar of 10% and 69% for predicting no change", "least_change_taken_as_resolved": "17%"}}}, "atoms_in_the_cell": {"Al": 10, "Hf": 20, "La": 4, "N": 20, "O": 43, "Zr": 6}, "density_g_per_cm3": 7.61, "youngs_modulus_gpa": 154.454, "mean_coordination": 5.8, "mean_bond_length_angstrom": 2.129, "formation_energy_ev_per_atom": -2.918, "static_dielectric_constant": 22.318, "refractive_index": 2.279, "tauc_gap_ev": 3.667, "bulk_modulus_gpa": 121.632, "shear_modulus_gpa": 59.942, "electronic_dielectric_constant": 4.939, "hse06_gap_between_levels_at_gamma_ev": 3.413, "failures": [], "structure_from_the_learned_potential": {"cubic_cell_side_angstrom": 10.895, "positions_angstrom": {"Al": [[9.227, 3.011, 2.678], [4.665, 8.877, 10.742], [7.28, 8.738, 10.826], [7.37, 2.193, 4.867], [2.165, 9.877, 9.388], [6.53, 2.51, 7.756], [0.446, 6.418, 1.786], [1.586, 10.316, 6.306], [10.283, 5.655, 4.419], [4.281, 3.753, 8.853]], "Hf": [[1.935, 4.451, 6.458], [1.024, 7.14, 7.849], [3.007, 6.289, 10.535], [5.456, 10.656, 8.539], [4.098, 1.927, 5.576], [5.704, 9.873, 5.55], [5.064, 7.222, 2.281], [6.248, 5.749, 9.766], [1.813, 1.996, 8.619], [9.198, 5.444, 7.366], [7.368, 8.004, 7.752], [4.232, 7.553, 7.607], [9.461, 2.254, 7.397], [0.42, 1.467, 0.85], [10.284, 9.164, 2.498], [8.345, 5.781, 1.492], [8.002, 7.555, 4.17], [10.08, 7.97, 10.312], [3.595, 1.136, 0.474], [2.403, 9.167, 2.154]], "La": [[0.596, 1.816, 4.583], [6.292, 10.878, 2.496], [5.739, 3.686, 2.359], [6.068, 5.19, 5.756]], "N": [[7.801, 1.638, 8.744], [6.09, 3.734, 9.029], [7.343, 5.982, 7.893], [0.382, 5.971, 6.061], [2.406, 3.487, 4.711], [5.717, 8.052, 9.227], [5.583, 3.124, 4.855], [1.638, 5.284, 0.834], [5.943, 8.751, 1.188], [7.587, 2.433, 3.056], [5.208, 1.329, 7.273], [9.645, 6.914, 2.947], [3.308, 7.988, 0.76], [3.956, 10.408, 9.965], [1.679, 5.423, 8.792], [10.12, 6.657, 8.681], [0.563, 2.822, 7.142], [6.833, 6.176, 2.942], [3.297, 6.217, 6.253], [9.317, 3.962, 8.849]], "O": [[1.864, 0.042, 7.948], [6.84, 10.455, 10.193], [7.028, 10.028, 7.251], [2.426, 0.683, 5.454], [3.398, 2.64, 9.893], [10.197, 4.018, 3.782], [8.822, 9.504, 3.779], [0.566, 8.956, 9.311], [8.607, 8.334, 6.088], [1.635, 0.489, 10.381], [7.664, 3.241, 6.518], [3.958, 5.284, 2.932], [0.594, 8.079, 1.129], [4.871, 5.919, 0.507], [0.033, 10.48, 5.471], [10.133, 6.161, 0.423], [5.347, 1.734, 1.108], [4.308, 5.613, 8.907], [8.578, 5.804, 5.285], [5.882, 7.68, 6.292], [9.411, 1.341, 10.852], [9.34, 3.882, 1.111], [4.757, 0.303, 4.444], [9.21, 1.657, 5.476], [1.782, 8.556, 6.391], [6.259, 8.747, 3.949], [9.718, 0.224, 7.732], [1.025, 8.66, 3.652], [8.525, 8.827, 9.253], [7.752, 6.964, 10.867], [0.668, 2.799, 10.109], [3.29, 3.219, 7.448], [2.177, 2.359, 1.68], [2.752, 7.984, 8.954], [9.002, 9.268, 0.754], [7.059, 4.53, 0.41], [0.756, 10.536, 1.834], [7.209, 0.324, 4.993], [4.338, 9.56, 7.121], [10.339, 1.68, 2.555], [3.658, 10.661, 1.955], [1.142, 5.942, 3.421], [3.561, 8.036, 3.535]], "Zr": [[8.979, 10.38, 5.815], [2.316, 4.276, 2.743], [8.124, 3.087, 10.24], [0.192, 4.782, 9.999], [2.132, 7.239, 4.83], [8.711, 0.034, 9.515]]}}, "structure_relaxed_by_dft": {"cubic_cell_side_angstrom": 10.885, "positions_angstrom": {"Al": [[9.238, 3.009, 2.678], [4.67, 8.868, 10.724], [7.284, 8.732, 10.829], [7.362, 2.195, 4.868], [2.173, 9.853, 9.385], [6.519, 2.517, 7.757], [0.43, 6.421, 1.783], [1.595, 10.3, 6.309], [10.285, 5.655, 4.408], [4.279, 3.753, 8.83]], "Hf": [[1.916, 4.445, 6.45], [1.005, 7.164, 7.853], [3.015, 6.286, 10.53], [5.469, 10.672, 8.535], [4.087, 1.921, 5.574], [5.698, 9.845, 5.55], [5.067, 7.219, 2.296], [6.243, 5.742, 9.76], [1.822, 1.981, 8.607], [9.173, 5.436, 7.349], [7.359, 7.995, 7.759], [4.217, 7.538, 7.589], [9.451, 2.243, 7.386], [0.423, 1.467, 0.847], [10.276, 9.173, 2.501], [8.338, 5.766, 1.484], [8.01, 7.542, 4.173], [10.063, 7.957, 10.313], [3.58, 1.14, 0.471], [2.398, 9.152, 2.148]], "La": [[0.598, 1.792, 4.564], [6.233, 10.857, 2.493], [5.733, 3.695, 2.332], [6.043, 5.193, 5.697]], "N": [[7.773, 1.615, 8.73], [6.084, 3.726, 9.046], [7.309, 5.964, 7.852], [0.397, 5.997, 6.042], [2.38, 3.479, 4.71], [5.718, 8.033, 9.226], [5.574, 3.104, 4.832], [1.636, 5.285, 0.833], [5.941, 8.748, 1.199], [7.579, 2.494, 3.062], [5.187, 1.352, 7.275], [9.639, 6.92, 2.94], [3.308, 7.992, 0.748], [3.957, 10.404, 9.954], [1.672, 5.471, 8.824], [10.082, 6.666, 8.665], [0.56, 2.829, 7.142], [6.827, 6.149, 2.961], [3.313, 6.191, 6.242], [9.298, 3.947, 8.849]], "O": [[1.868, 0.028, 7.947], [6.832, 10.435, 10.191], [7.036, 10.019, 7.237], [2.433, 0.668, 5.451], [3.392, 2.643, 9.874], [10.24, 4.012, 3.759], [8.81, 9.496, 3.788], [0.567, 8.934, 9.303], [8.609, 8.314, 6.092], [1.636, 0.48, 10.376], [7.646, 3.224, 6.509], [3.947, 5.281, 2.929], [0.6, 8.077, 1.131], [4.875, 5.914, 0.516], [0.038, 10.459, 5.485], [10.118, 6.147, 0.427], [5.345, 1.742, 1.076], [4.307, 5.61, 8.887], [8.593, 5.784, 5.271], [5.874, 7.676, 6.292], [9.411, 1.343, 10.842], [9.341, 3.863, 1.107], [4.737, 0.279, 4.45], [9.2, 1.652, 5.462], [1.835, 8.551, 6.399], [6.247, 8.718, 3.941], [9.722, 0.238, 7.729], [1.017, 8.653, 3.658], [8.515, 8.821, 9.25], [7.752, 6.961, 10.852], [0.667, 2.782, 10.08], [3.278, 3.221, 7.431], [2.167, 2.368, 1.678], [2.763, 8.001, 8.945], [8.992, 9.251, 0.77], [7.063, 4.537, 0.413], [0.77, 10.533, 1.834], [7.191, 0.334, 4.985], [4.362, 9.561, 7.128], [10.306, 1.644, 2.553], [3.656, 10.658, 1.947], [1.132, 5.946, 3.407], [3.555, 8.029, 3.527]], "Zr": [[8.962, 10.368, 5.802], [2.291, 4.283, 2.742], [8.111, 3.064, 10.236], [0.185, 4.77, 9.991], [2.12, 7.235, 4.824], [8.709, 0.024, 9.511]]}}, "run_times": ["melt and quench on the learned potential PET-MAD-S 1.6, 6 runs (98 to 103 atoms): 4,088 to 6,472 s each on 4 vCPUs (Intel Xeon).", "r²SCAN+rVV10 relaxation in VASP, 6 runs (98 to 103 atoms): 281 to 5,448 s each on 16 vCPUs (AMD EPYC, Intel Xeon).", "r²SCAN response to a field in VASP, 4 runs (98 to 103 atoms): 1,492 to 3,455 s each on 16 vCPUs (AMD EPYC, Intel Xeon).", "r²SCAN+rVV10 force constants in VASP, 4 runs (98 to 103 atoms): 685 to 1,208 s each on 16 vCPUs (AMD EPYC).", "r²SCAN+rVV10 elastic constants in VASP, 6 runs (98 to 103 atoms): 875 to 1,467 s each on 16 vCPUs (AMD EPYC, Intel Xeon).", "HSE06 levels in VASP, 4 runs (98 to 103 atoms): 162 to 385 s each on 16 vCPUs (AMD EPYC, Intel Xeon).", "r²SCAN optical spectrum in VASP, 4 runs (98 to 103 atoms): 571 to 781 s each on 16 vCPUs (AMD EPYC, Intel Xeon)."]}